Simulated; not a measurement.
{"reaction": "Si(NMe2)(OMe)3 → Si(OMe)3 + NMe2", "what": "Loss of NMe2 from (dimethylamino)trimethoxysilane as a radical, in the gas", "ligands": {"NMe2": "dimethylamido", "OMe": "methoxo"}, "about": "Each species is calculated as one uncharged molecule in vacuum, in its lowest form found, whatever its form in a real solid, liquid or vapour. Molecules are chosen to fill series, and some have never been made.", "series": ["Loss of NMe2 from M(NMe2)(OMe)3 as a radical, in the gas", "Loss of X from Si(OMe)3X as a radical, in the gas", "Loss of NMe2 from Si(NMe2)Z3 as a radical, in the gas", "Loss of NMe2 from Si(NMe2)ₙ(OMe)₄₋ₙ as a radical, in the gas"], "method": {"program": "The DFT code, in Gaussian basis sets, with all electrons and scalar relativity (X2C).", "structures": "Shapes, conformers and spins were searched with the learned potential OrbMol-v2. The lowest few of each spin were then relaxed in PBE0-D3(BJ), which also gave the harmonic vibrations. That used x2c-TZVPPall on C and H, and the energies' basis on other atoms.", "energies": "Single points on those structures, each with a search for lower electronic states, in x2c-TZVPPall (quadruple zeta from K on) with added diffuse functions, and with no counterpoise correction. Open shells are unrestricted, and so is a singlet where that lowers it. Each species has the spin that is lowest in ωB97M-V, which is the main method. ωB97M(2) is a double hybrid.", "CCSD(T)": "On restricted Hartree–Fock orbitals, in x2c-TZVPPall, plus MP2's change on going to x2c-QZVPPall with added diffuse functions. Hf to Hg instead have cc-pwCVTZ-PP and cc-pwCVQZ-PP, with core potentials. The valence is correlated, with any shells just under it, and the rest is frozen. It isn't extrapolated to a complete basis.", "thermal_terms": "An ideal gas at 1 bar, of rigid rotors with PBE0-D3(BJ)'s unscaled harmonic vibrations. The entropy of modes under about 100 cm⁻¹ is damped by Grimme's formula. Only one conformer counts, so entropies and free energies of floppy molecules are rough. All the methods share these terms, and the spin–orbit shift.", "charges_and_bond_orders": "Intrinsic charges and spin populations come from the DFT code's own form of intrinsic atomic orbitals, and bond orders are Wiberg–Mayer indices in similar orbitals.", "spin_orbit_coupling": "Only degenerate radicals' first-order lowering is counted, from their PBE0 orbitals, or for a free atom from the DFT code's built-in PBE atom."}, "check_against_measurements": "This reaction counts as unchecked, as the check had too few cases like it. On 36 measured main-group bond enthalpies (nearly all to H, halogens or alkyls, and none of them to Ga or In), ωB97M-V is off by a mean of 10 kJ/mol (3.1%), and passes the marks that were set beforehand.", "check_of_the_search": "Of 139 random reactions that were searched again, with 2.5 times the effort and other random starts, 0 of 263 species and 2 of 32 saddles came out over 4 kJ/mol lower. The largest fall in a barrier was 41 kJ/mol (13%). The reaction enthalpies moved by a mean of 0.1 kJ/mol (0.04%). That leaves out 1 whose repeat hadn't ended.", "products_less_reactants": {"enthalpy_at_298_K_kJ_per_mol": {"ωB97M-V": 435.6, "PBE0-D3(BJ)": 405.9, "r²SCAN-D4": 390.0, "ωB97M(2)": 434.1, "CCSD(T)": 433.5}, "agreement": "The 5 values agree on its sign. They span 46 kJ/mol, or 10% of ωB97M-V's.", "its_parts_kJ_per_mol": {"ωB97M-V electronic energy": 450.4, "spin–orbit shift": 0.0, "PBE0-D3(BJ) zero-point energy": -18.1, "heating to 298 K": 3.3}, "PBE0-D3(BJ)_entropy_at_298_K_J_per_mol_K": 194, "ωB97M-V_Gibbs_energy_at_1_bar_kJ_per_mol": {"298 K": 378, "500 K": 338, "700 K": 300}, "D3(BJ)_dispersion's_part_of_PBE0's_value_kJ_per_mol": 18.1}, "the_broken_bond_in_PBE0-D3(BJ)": {"ligand": "NMe2", "distances_Å": {"Si–N": 1.698}, "bond_order": 0.84, "relaxed_force_constant_N_per_m": 461, "ligand's_intrinsic_charge_e": -0.36, "ligand's_Bader_charge_e": -0.77, "electronic_energy_to_part_the_unrelaxed_fragments_kJ_per_mol": 426, "their_relaxation_afterwards_kJ_per_mol": {"the rest": -5, "the ligand": -2}}, "ceilings_on_the_rate": {"method": "A rough ceiling, as no path was searched: the equilibrium constant, times the rate at which the two products would rejoin if every collision of hard spheres 5 Å across did so, and at most kT/h. A barrier to rejoining, a change of spin or the need to line up makes the real rate lower, perhaps by powers of ten. It's the forward rate alone, in the high-pressure limit, so a small molecule at a reactor's pressure can be far slower, and a surface far faster. The rates aren't checked against measurements, and an error of 10 kJ/mol changes one 8-fold at 300 °C. The methods share their entropies, whose error can be tenfold too, and isn't in the spread.", "200 °C": {"log10_of_the_rate_per_s": {"ωB97M-V": -28.1, "PBE0-D3(BJ)": -24.8, "r²SCAN-D4": -23.1, "ωB97M(2)": -27.9, "CCSD(T)": -27.9}, "spread_across_methods_in_powers_of_ten": 5.0, "in_ωB97M-V": {"set_by": "the products' parting", "ΔH_kJ_per_mol": 435, "log10_of_the_prefactor_of_exp(−ΔH/RT)_per_s": 19.9}}, "300 °C": {"log10_of_the_rate_per_s": {"ωB97M-V": -19.8, "PBE0-D3(BJ)": -17.0, "r²SCAN-D4": -15.6, "ωB97M(2)": -19.6, "CCSD(T)": -19.6}, "spread_across_methods_in_powers_of_ten": 4.1, "in_ωB97M-V": {"set_by": "the products' parting", "ΔH_kJ_per_mol": 434, "log10_of_the_prefactor_of_exp(−ΔH/RT)_per_s": 19.8}}, "400 °C": {"log10_of_the_rate_per_s": {"ωB97M-V": -13.9, "PBE0-D3(BJ)": -11.6, "r²SCAN-D4": -10.4, "ωB97M(2)": -13.8, "CCSD(T)": -13.7}, "spread_across_methods_in_powers_of_ten": 3.5, "in_ωB97M-V": {"set_by": "the products' parting", "ΔH_kJ_per_mol": 433, "log10_of_the_prefactor_of_exp(−ΔH/RT)_per_s": 19.7}}}, "species": [{"species": "Si(NMe2)(OMe)3", "name": "(dimethylamino)trimethoxysilane", "formula": "C5H15NO3Si", "spin": "singlet", "starts_relaxed": {"by the learned potential": 32, "by DFT, until clearly higher": 3}, "in_PBE0-D3(BJ)": {"bonds_to_the_centre": [{"ligand": "NMe2", "count": 1, "distances_Å": {"Si–N": 1.698}, "bond_order": 0.84, "relaxed_force_constant_N_per_m": 461, "ligand's_intrinsic_charge_e": -0.36}, {"ligand": "OMe", "count": 2, "distances_Å": {"Si–O": 1.627}, "bond_order": 0.77, "relaxed_force_constant_N_per_m": 488, "ligand's_intrinsic_charge_e": -0.45}, {"ligand": "OMe", "count": 1, "distances_Å": {"Si–O": 1.637}, "bond_order": 0.75, "relaxed_force_constant_N_per_m": 466, "ligand's_intrinsic_charge_e": -0.46}], "angles_degrees": {"N–Si–O": [106, 109, 117], "O–Si–O": [105, 106, 114]}, "centre's_charge_e": {"intrinsic": 1.74, "Bader": 3.24}, "dipole_moment_D": 0.84, "highest_filled_level_eV": -6.38, "orbital_gap_eV": 6.19, "zero_point_energy_kJ_per_mol": 556.5, "entropy_at_298_K_J_per_mol_K": 512, "strongest_harmonic_infrared_bands_[cm⁻¹,km/mol]": [[1145, 289], [1153, 285], [1217, 294], [2989, 179], [3022, 219]], "atoms_Å": "Si 0.000 0.000 0.000; C -0.225 2.590 -0.922; N -0.867 1.356 -0.540; C -2.255 1.286 -0.924; H -0.234 2.737 -2.010; H -0.736 3.448 -0.468; H 0.810 2.600 -0.582; H -2.835 2.087 -0.449; H -2.690 0.332 -0.626; H -2.384 1.390 -2.011; C 2.393 -0.183 1.200; O 1.251 0.574 0.868; H 3.107 0.479 1.693; H 2.142 -0.997 1.887; H 2.859 -0.611 0.309; C -0.108 -1.706 -2.066; O 0.655 -0.965 -1.144; H -0.719 -1.051 -2.696; H 0.575 -2.260 -2.710; H -0.765 -2.416 -1.557; C -1.681 -0.549 2.009; O -1.010 -0.972 0.845; H -2.302 -1.372 2.364; H -0.974 -0.278 2.799; H -2.323 0.316 1.813"}}, {"species": "Si(OMe)3", "name": "trimethoxosilicon", "formula": "C3H9O3Si", "spin": "doublet", "⟨S²⟩_in_ωB97M-V": 0.751, "starts_relaxed": {"by the learned potential": 32, "by DFT, until clearly higher": 2}, "in_PBE0-D3(BJ)": {"bonds_to_the_centre": [{"ligand": "OMe", "count": 3, "distances_Å": {"Si–O": 1.635}, "bond_order": 0.82, "relaxed_force_constant_N_per_m": 456, "ligand's_intrinsic_charge_e": -0.45}], "angles_degrees": {"O–Si–O": [108]}, "centre's_charge_e": {"intrinsic": 1.34, "Bader": 2.45}, "centre's_intrinsic_spin_population": 0.73, "dipole_moment_D": 0.55, "highest_filled_level_eV": -5.62, "orbital_gap_eV": 3.81, "zero_point_energy_kJ_per_mol": 335.6, "entropy_at_298_K_J_per_mol_K": 427, "strongest_harmonic_infrared_bands_[cm⁻¹,km/mol]": [[823, 181], [1141, 726], [1209, 246], [3029, 204], [3098, 80]], "atoms_Å": "Si 0.000 0.000 0.000; C 1.445 -1.307 1.879; O 1.193 -0.985 0.527; H 1.682 -0.411 2.458; H 2.299 -1.983 1.908; H 0.588 -1.808 2.337; C 0.248 -0.805 -2.572; O 0.193 0.224 -1.608; H 0.373 -0.341 -3.551; H 1.093 -1.473 -2.386; H -0.674 -1.394 -2.581; C -0.594 2.602 0.453; O 0.165 1.447 0.743; H -0.453 2.915 -0.584; H -1.661 2.433 0.629; H -0.255 3.400 1.113"}}, {"species": "NMe2", "name": "dimethylaminyl radical", "formula": "C2H6N", "smiles": "C[N]C", "spin": "doublet", "⟨S²⟩_in_ωB97M-V": 0.754}], "run_times": ["search over shapes, conformers and spins, with the learned potential OrbMol-v2, 3 runs (9 to 25 atoms): 11 to 131 s each on 4 vCPUs (AMD EPYC).", "PBE0-D3(BJ) relaxations and vibrations, in the DFT code, 2 runs (16 to 25 atoms): 60 to 284 s each on 8 vCPUs (AMD EPYC).", "single points in four functionals, with PBE0's charges and bond orders, in the DFT code, 2 runs (16 to 25 atoms): 38 to 182 s each on 8 vCPUs (AMD EPYC).", "PBE0-D3(BJ) relaxations and vibrations, in the DFT code (9 atoms): 16 s on 4 vCPUs (AMD EPYC).", "single points in four functionals, with PBE0's charges and bond orders, in the DFT code (9 atoms): 31 s on 4 vCPUs (AMD EPYC).", "CCSD(T) in a triple-zeta basis, and MP2 in a quadruple-zeta one, in the DFT code (25 atoms): 22 s on one H200.", "CCSD(T) in a triple-zeta basis, and MP2 in a quadruple-zeta one, in the DFT code (16 atoms): 532 s on 16 vCPUs (AMD EPYC).", "CCSD(T) in a triple-zeta basis, and MP2 in a quadruple-zeta one, in the DFT code (9 atoms): 28 s on 8 vCPUs (AMD EPYC).", "PBE0-D3(BJ) single points of the two unrelaxed fragments, in the DFT code (16 atoms): 11 s on 8 vCPUs (AMD EPYC)."]}